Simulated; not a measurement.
{"formula": "Zn2Ge3O8", "space_group": "P4_332", "property": "core-level binding energy in X-ray photoemission", "of": {"line": "Zn 2p3/2"}, "method": {"name": "HSE06 without the valence electrons' spin–orbit coupling, with a core electron taken out of one atom in a supercell of 104 atoms, and the valence electrons relaxed (ΔSCF)", "program": "dft", "known_error": "In our tests without moments, this calculation in HSE06 put 15 measured lines of elements past Ti too low by 0.4 to 2.8 eV, so only differences between one element's crystals should be set against measurements."}, "notes": ["The hole leaves the supercell charged. The DFT code adds 0.54 eV for its periodic images, with the electrons' permittivity of 3.7 that it gives in r²SCAN.", "Counted from the valence band's top, an energy tells as much of that top as of the atom's charge, and a spectrum that is counted from the Fermi level would lie higher.", "The energies are the calculation's own, with no measured line to set their scale. In the supercell, the DFT code's search for a lower state of the electrons was off. Satellites, vibrations and surfaces are left out.", "The remaining notes are on the crystal's structure and ground state.", "The gap in r²SCAN is typically 20 to 30% too narrow, by our tests."], "values": {"binding_energy_from_the_valence_band_top_eV": 1016.06, "counted_from": "the valence band's top"}, "structure": {"cell": {"a": 8.217}, "sites": [["Zn", "8c", 0.0027, 0.0027, 0.0027], ["Ge", "12d", 0.125, 0.3714, 0.8786], ["O", "8c", 0.3877, 0.3877, 0.3877], ["O", "24e", 0.0986, 0.1394, 0.3959]], "relaxed_in": "r²SCAN", "starting_structure": "a calculated one from the Materials Project"}, "ground_state": {"method": "r²SCAN", "program": "dft", "energy_above_hull_meV_per_atom": 5, "magnetic_order": "none"}, "notes_on_the_results": {"notes": ["The same calculation in plain r²SCAN gives 1022.16 eV. Part of that difference is the core's own, and alike in all of the element's crystals."]}, "run_times": {"this_property": ["HSE06 single point (52 atoms, 2×2×2 k-mesh): 92 s on 16 vCPUs (AMD EPYC).", "r²SCAN DFPT permittivity and Born charges with their ground state (52 atoms, 3×3×3 k-mesh, 4×4×4 k-mesh for the field's response in a reduced basis): 2.5 min on 16 vCPUs (AMD EPYC).", "pydefect, image-charge correction: 2 s on 4 vCPUs (AMD EPYC).", "HSE06 ΔSCF core-level binding energy from a ground state and a spin-polarised core-hole run (104 atoms, 4 k-points): 14 min on 32 vCPUs (AMD EPYC).", "r²SCAN single point (52 atoms, 2×2×2 k-mesh): 9 s on 4 vCPUs (AMD EPYC).", "r²SCAN ΔSCF core-level binding energy from a ground state and a spin-polarised core-hole run (104 atoms, 4 k-points): 47 s on 16 vCPUs (AMD EPYC).", "Together these used 8.8 vCPU-hours."]}}